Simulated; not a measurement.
{"formula": "Ba3GeSe4", "space_group": "Pmn2_1", "property": "refractive index and optical absorption", "method": {"name": "r²SCAN+rVV10 by independent particles, moved to HSE06's gap, without excitons, local fields, phonons or spin–orbit coupling", "program": "dft", "known_error": "In our tests on 54 crystals with direct gaps over 1.2 eV, it missed the refractive index measured below the gap by 3% on average, while Abbe numbers were about a quarter too high, and absorption near the edge was often only half the measured."}, "notes": ["The onsets share the error of HSE06's gap. In our tests on 150 semiconductors to which it gave 1 to 4 eV, HSE06 missed the measured gap by 0.3 eV on average, and was up to about 1 eV too narrow in ionic ones.", "Coordinates of k are in the reciprocal axes of the conventional cell.", "The remaining notes are on the crystal's structure and ground state.", "The gap in r²SCAN+rVV10 is typically 20 to 30% too narrow, by our tests."], "values": {"refractive_index_at_long_wavelengths": 2.39, "electronic_permittivity": 5.7, "refractive_index_at_589_nm": 2.59, "refractive_index_at_589_nm_by_polarisation": {"along a": 2.7, "along b": 2.54, "along c": 2.54}, "birefringence_at_long_wavelengths": 0.105, "birefringence_at_589_nm": 0.158, "abbe_number": null, "onset_of_direct_absorption_at_1_per_μm_eV": 2.71, "onset_above_band_gap_eV": 0.02, "onset_of_direct_absorption_at_10_per_μm_eV": 3.27, "direct_absorption_at_589_nm_per_μm": 0, "efficiency_of_an_ideal_solar_cell_0.5_μm_thick_by_direct_absorption_percent": 8.5}, "structure": {"cell": {"a": 12.84, "b": 6.528, "c": 6.527}, "sites": [["Ba", "2a", 0, 0.2437, 0], ["Ba", "4b", 0.25, 0.2484, 0.4942], ["Ge", "2a", 0, 0.7837, 0.4587], ["Se", "2a", 0, 0.1672, 0.4966], ["Se", "2a", 0, 0.7482, 0.0749], ["Se", "4b", 0.244, 0.7489, 0.4927]], "relaxed_in": "r²SCAN+rVV10", "starting_structure": "a calculated one from the Alexandria database"}, "ground_state": {"method": "r²SCAN+rVV10", "program": "dft", "energy_above_hull_meV_per_atom": 90, "magnetic_order": "none"}, "notes_on_the_results": {"notes": ["Every transition is moved up by 0.43 eV, which makes the least direct gap 2.69 eV, as in HSE06. That is also its band gap.", "The transition across r²SCAN+rVV10's least direct gap, at the zone-boundary point k = (0.5, 0.5, 0.5), is allowed: its Kane energy 2|p|²/m is 1.42 eV, as a mean over polarisations (0.14 along a, 2.1 along b and 2.0 along c). Several states lie at each end, and the Kane energy is summed over those at one end.", "Some polarisation reaches 1 per μm at 2.70 eV, and at 3.14 eV all of them do, a spread of 0.44 eV. By axis, it is first reached at 3.14 eV along a, 2.70 eV along b and 2.70 eV along c.", "Up to 10 eV, the mean ε₂, smoothed by 0.1 eV, has peaks of 6.9 at 3.7 eV, 7.7 at 4.3 eV and 6.7 at 6.2 eV.", "The mean index rises by 0.2207 from 656 to 486 nm, for an Abbe number of 7.2, which doesn't count, since the crystal absorbs at or near those wavelengths.", "Sunlight (AM1.5G) offers 4.1 mA/cm² above the band gap of 2.69 eV, of which a film 500 nm thick on a mirror, with no reflection at its front, absorbs 3.9. With only the radiative loss of a perfect absorber with that gap, a film's efficiency would be 8.5%."]}, "run_times": {"this_property": ["HSE06 single point with band energies (16 atoms, 18 k-points, bands at 6 k-points): 41 s on 16 vCPUs (AMD EPYC).", "r²SCAN+rVV10 single point with independent-particle optics (16 atoms, 36 k-points, 18-point k-mesh for the optics, 232 bands, k·p interpolation between the k-points): 2.2 min on 4 vCPUs (AMD EPYC).", "r²SCAN+rVV10 single point with independent-particle optics (16 atoms, 36 k-points, 1 k-point for the optics, 63 empty bands): 88 s on 4 vCPUs (AMD EPYC).", "Together these used 26 vCPU-minutes."]}}